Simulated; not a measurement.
{"material": "amorphous La oxynitride with 13% N", "nominal_atomic_percent": {"La": 41.52, "N": 7.6, "O": 50.88}, "how_its_cells_were_made": "The learned potential PET-MAD-S 1.6 cooled 6 melts of about 100 atoms (starting temperature 3800 to 4100 K) at 83 to 250 K/ps, with its pressure corrected to DFT's, to 45% of their starting temperature, and then to 300 K in a few ps. VASP, in r²SCAN+rVV10 without spin, then relaxed each glass's atoms and volume at 0 K. Springs kept the hot anions from pairing. So fast a quench leaves more disorder than a real glass has, and the composition may really crystallise or unmix.", "cell": "Number 3 of 6. One cell's values scatter about the glass's.", "atoms_in_the_cell": {"La": 42, "N": 8, "O": 51}, "structure": {"method": "A learned potential's quench, last relaxed in r²SCAN+rVV10 by our DFT code.", "cubic_cell_side_angstrom": 12.158, "positions_angstrom": {"La": [[11.05, 1.39, 4.98], [1.6, 3.78, 6.19], [9.13, 6.48, 2.18], [6.09, 1.49, 4.23], [0.22, 10.06, 6.58], [5.25, 3.52, 7.26], [2.38, 3.62, 9.94], [2.62, 6.72, 0.0], [3.01, 9.63, 9.2], [2.13, 7.67, 3.29], [2.71, 10.66, 0.29], [5.81, 5.08, 0.77], [9.4, 9.07, 4.73], [3.38, 7.1, 6.54], [5.64, 9.96, 6.6], [11.88, 1.08, 0.47], [11.46, 4.45, 11.82], [9.0, 11.04, 2.03], [2.87, 0.57, 6.86], [8.38, 0.58, 7.32], [8.88, 12.1, 10.91], [5.09, 6.21, 9.46], [0.1, 10.73, 3.1], [5.75, 8.33, 2.66], [8.7, 6.58, 10.8], [4.28, 4.61, 3.91], [8.9, 2.61, 1.86], [11.54, 6.52, 5.6], [9.24, 9.4, 8.51], [5.76, 0.1, 0.87], [8.62, 4.14, 4.91], [2.95, 2.13, 1.67], [3.57, 10.94, 3.81], [10.65, 3.74, 7.85], [6.33, 9.25, 10.95], [8.08, 3.06, 10.04], [5.13, 0.63, 9.75], [0.16, 7.15, 9.13], [11.95, 0.7, 8.91], [0.36, 4.44, 2.98], [11.49, 8.81, 0.16], [7.62, 6.75, 6.86]], "N": [[8.78, 1.75, 5.3], [9.19, 6.65, 4.74], [9.64, 1.72, 8.78], [10.69, 11.17, 0.05], [4.31, 8.75, 4.78], [4.3, 6.41, 2.14], [0.51, 1.87, 7.06], [11.29, 3.94, 5.13]], "O": [[4.34, 11.3, 8.07], [3.89, 4.92, 11.25], [10.42, 8.26, 10.15], [1.49, 8.79, 11.01], [3.66, 2.05, 8.68], [3.3, 4.96, 8.12], [1.88, 5.93, 4.89], [7.52, 10.73, 0.22], [9.96, 4.78, 10.0], [7.43, 0.78, 2.37], [6.96, 1.35, 11.33], [10.39, 6.67, 0.24], [6.24, 3.67, 5.03], [3.76, 2.62, 5.85], [0.36, 2.48, 10.45], [1.49, 9.35, 1.78], [4.61, 10.7, 10.91], [1.66, 8.28, 7.72], [5.01, 11.88, 5.39], [4.59, 8.39, 8.03], [0.3, 8.57, 4.61], [10.74, 11.04, 4.83], [4.5, 10.05, 1.67], [9.75, 2.23, 11.96], [1.57, 0.03, 1.69], [10.41, 4.41, 1.91], [6.68, 1.95, 8.36], [3.78, 0.98, 11.9], [1.6, 11.38, 5.01], [7.88, 9.17, 6.55], [7.26, 7.19, 0.65], [10.81, 8.16, 7.17], [5.52, 5.93, 6.85], [10.69, 0.95, 2.53], [10.5, 11.21, 7.85], [1.06, 5.61, 10.71], [1.48, 11.26, 8.25], [1.01, 6.36, 1.75], [4.4, 7.81, 10.88], [7.68, 4.62, 2.29], [0.84, 3.13, 1.08], [0.18, 5.39, 7.6], [8.56, 4.68, 7.23], [2.3, 3.36, 3.65], [4.95, 3.34, 2.2], [6.83, 5.01, 10.57], [7.51, 10.91, 9.36], [10.42, 9.14, 2.35], [7.37, 7.69, 9.2], [4.47, 0.61, 2.77], [7.65, 9.56, 3.32]]}}, "density": {"method": "The volume that VASP's r²SCAN+rVV10 gave after the learned potential's quench.", "known_error": "It was 4% from the measured density (root mean square) in 45 oxide glasses and dense films.", "g_per_cm3": 6.25}, "thermal_conductivity": {"method": "Calculated by the harmonic theory of Allen and Feldman, in r²SCAN+rVV10 without spin, by our plane-wave PAW DFT code. That relaxed the cell's atoms again at its volume, to 0.003 eV/Å, and found its force constants by perturbation theory, at 500 eV and Γ. They were interpolated to 4×4×4 wavevectors, with the long-ranged forces of the Born charges. A mode's diffusivity sums its couplings to the others by the heat flux, and we gave that sum's delta function a Gaussian's standard deviation of 0.74 meV, which is four spacings of the lower half of the modes. The modes have Bose–Einstein statistics, and the structure is frozen at every temperature. Anharmonicity, the long free paths of sound waves, any electrons' heat and a film's interfaces are left out.", "known_error": "It usually reads low, and it failed its check on films. For about 55 bulk oxide glasses at room temperature, it gave a median 0.8 of the measured value, and 0.65 to 1.1 for eight in ten. About a quarter of those were measured as diffusivities, which we multiplied by our own heat capacities. For 19 oxide and nitride films the median was 0.8 too, but that range was 0.5 to 1.6, and it predicted the changes between one laboratory's films no better than assuming none. In–Zn and In–Ga–Zn oxides read 0.45 to 0.75, and no oxide of Hf or Zr could be checked. Other temperatures are nearly unchecked, and the cold values can be much lower still, as Si₃N₄'s was at 100 K.", "cautions": ["Some of these results are doubtful; see the notes after them."], "at_300_k_w_per_m_k": 0.708, "along_x_y_and_z_at_300_k_w_per_m_k": [0.693, 0.718, 0.715], "by_temperature_w_per_m_k": {"100 K": 0.442, "150 K": 0.562, "200 K": 0.635, "250 K": 0.68, "300 K": 0.708, "400 K": 0.741, "500 K": 0.757, "600 K": 0.767}, "notes_on_the_results": {"cautions": ["In this cell, the Bragg reflections are near or over our limit for a glass, so there may be some crystalline order."]}}, "dielectric_response": {"method": "Perturbation theory in r²SCAN+rVV10 by our DFT code, on a shifted 2×2×2 mesh, with the ions' part from the harmonic modes at Γ. One soft mode can dominate that part in a cell.", "known_error": "These weren't themselves checked against measurements. In 356 oxide cells both constants were a median 2% above those of a method in VASP, whose static constant erred by about 25% against measured oxides. That one was 1.6 to 1.8 times too high for five of nine films with much La or Zr, and only 0.4 to 0.6 of the four highest measured constants, those of Nb₂O₅, SrTa₂O₆, LaLuO₃ and a bismuth borate.", "electronic_dielectric_constant": 4.85, "static_dielectric_constant": 29.6, "mean_born_charges_e": {"La": 4.0, "N": -3.41, "O": -2.76}}, "notes_on_the_results": {"remarks": ["1 of the 6 melts showed Bragg peaks at first, and ended amorphous only when cooled again, faster."]}, "run_times": ["r²SCAN+rVV10 relaxation, perturbation theory with a field and Allen–Feldman sums in our DFT code (101 atoms): 857 s on 16 vCPUs (AMD EPYC)."]}